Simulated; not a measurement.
{"material": "amorphous Fe₇₀Si₂₀P₅Zr₅", "nominal_atomic_percent": {"Fe": 70.0, "P": 5.0, "Si": 20.0, "Zr": 5.0}, "how_its_cells_were_made": "The learned potential PET-OMat-S 1.0 cooled 4 melts of about 100 atoms (starting temperature 1700 to 1800 K) at 18 to 20 K/ps, with its pressure corrected to DFT's, to 45% of their starting temperature, and then to 300 K in a few ps. VASP, in r²SCAN at one k-point, with collinear spin from a ferromagnetic start, then relaxed each glass's atoms and volume at 0 K. So fast a quench leaves more disorder than a real glass has, and the composition may really crystallise or unmix.", "cell": "Number 3 of 4. One cell's values scatter about the glass's.", "atoms_in_the_cell": {"Fe": 69, "P": 4, "Si": 20, "Zr": 5}, "structure": {"method": "A learned potential's quench, relaxed in r²SCAN by VASP.", "cubic_cell_side_angstrom": 10.679, "positions_angstrom": {"Fe": [[10.63, 4.49, 10.06], [2.61, 2.77, 4.52], [8.04, 2.42, 3.99], [9.26, 7.52, 2.51], [0.75, 5.2, 5.56], [10.53, 0.11, 1.04], [7.28, 1.23, 8.34], [8.67, 1.43, 1.77], [6.6, 6.57, 1.61], [0.2, 9.63, 3.27], [3.43, 8.67, 7.17], [6.86, 4.81, 7.23], [2.79, 6.41, 6.57], [4.64, 3.66, 10.5], [2.6, 1.62, 10.58], [0.84, 8.07, 1.44], [6.23, 5.8, 9.95], [8.44, 10.32, 3.99], [0.77, 2.65, 8.61], [8.75, 10.18, 9.75], [5.59, 2.94, 3.85], [0.52, 7.54, 6.71], [3.68, 9.92, 9.41], [6.24, 3.96, 1.49], [9.78, 0.86, 7.83], [0.39, 2.54, 0.91], [6.33, 0.51, 5.17], [3.14, 8.19, 0.65], [2.62, 6.38, 2.34], [2.76, 9.26, 3.0], [4.69, 4.44, 5.72], [1.63, 10.38, 7.06], [4.12, 1.0, 3.52], [5.25, 6.65, 6.68], [0.03, 5.54, 1.63], [3.91, 7.62, 4.6], [5.38, 8.13, 0.02], [3.66, 7.15, 9.07], [0.94, 0.32, 9.44], [4.96, 2.88, 7.81], [1.73, 8.58, 9.26], [6.83, 1.48, 0.28], [5.61, 8.37, 8.29], [4.24, 5.87, 0.68], [5.2, 0.15, 7.41], [3.69, 10.33, 5.44], [4.46, 5.08, 8.36], [10.49, 1.45, 3.41], [2.62, 3.83, 6.76], [2.1, 1.5, 2.27], [10.36, 10.36, 5.63], [5.1, 5.6, 3.34], [2.99, 1.36, 7.83], [1.19, 4.13, 3.16], [2.16, 4.13, 0.64], [5.43, 9.65, 3.63], [1.05, 7.05, 3.95], [6.72, 2.7, 6.21], [3.67, 3.87, 2.5], [4.85, 1.41, 9.66], [8.5, 3.61, 0.4], [8.4, 5.17, 9.04], [8.84, 3.08, 7.96], [8.93, 4.28, 5.56], [9.08, 6.43, 6.53], [7.64, 7.9, 9.95], [4.59, 10.33, 1.15], [1.83, 5.46, 8.52], [7.9, 4.92, 2.87]], "P": [[6.76, 4.68, 4.83], [7.36, 6.92, 7.92], [9.55, 8.75, 0.62], [8.45, 1.14, 6.03]], "Si": [[1.78, 6.4, 0.01], [1.84, 8.81, 5.24], [9.61, 8.2, 4.86], [2.92, 3.4, 9.08], [9.78, 5.77, 3.99], [9.46, 1.71, 10.01], [6.29, 10.12, 9.69], [10.43, 4.78, 7.63], [2.09, 10.17, 0.76], [6.49, 1.01, 2.75], [1.72, 0.47, 4.47], [9.66, 3.49, 2.57], [2.87, 5.26, 4.45], [5.51, 8.95, 5.91], [10.48, 9.4, 8.04], [4.56, 2.01, 1.41], [8.54, 5.94, 0.64], [4.41, 1.93, 5.8], [4.74, 7.84, 2.33], [6.72, 3.42, 9.38]], "Zr": [[7.04, 7.39, 4.24], [10.15, 7.11, 9.31], [8.01, 9.26, 6.98], [0.25, 2.43, 5.92], [7.28, 9.4, 1.58]]}}, "density": {"method": "The volume that VASP's r²SCAN gave after the learned potential's quench.", "known_error": "Against 31 measured amorphous metals it was 3% high on average, and its root-mean-square error in a change was 9%.", "g_per_cm3": 6.81}}